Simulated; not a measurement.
{"formula": "SnGe2Te3", "space_group": "P-3m1", "property": "Bader charges", "method": {"name": "r²SCAN+rVV10, with Bader's analysis of the density", "program": "our DFT code", "known_error": "In our tests on over 100 crystals, our DFT code's and VASP's mean charges of an element differed by 0.01 e in the median, and by about 0.3 e at most, in perchlorates, where our DFT code's match a calculation with all the electrons."}, "notes": ["Sites are numbered by element in the order of the structure's list, and are given only where an element's atoms differ by 0.05 e or more.", "A Bader charge is not an oxidation state: in a salt it's usually smaller, and in an alloy it also counts how the atoms share the space.", "Our own script averages the atoms' charges, and gives any maximum of the density on a bond between two like atoms of a non-metal or metalloid to those atoms.", "The values leave out spin–orbit coupling."], "caution": "The crystal's structure or ground state is in some doubt; see the notes after the results.", "structure": {"cell": {"a": 4.282, "c": 10.522}, "sites": [["Sn", "1a", 0, 0, 0], ["Ge", "2d", "1/3", "2/3", 0.3409], ["Te", "1b", 0, 0, 0.5], ["Te", "2d", "1/3", "2/3", 0.8185]], "relaxed_in": "r²SCAN+rVV10", "starting_structure": "a calculated one from the Open Quantum Materials Database"}, "values": {"mean_charges_e": {"Sn": 0.67, "Ge": 0.43, "Te": -0.51}, "charges_of_unlike_sites_e": {"Te1": -0.43, "Te2": -0.55}, "mean_basin_volumes_Å3": {"Sn": 24.9, "Ge": 20.4, "Te": 33.8}}, "ground_state": {"method": "r²SCAN+rVV10", "program": "our DFT code", "energy_above_hull_meV_per_atom": 36, "magnetic_order": "none"}, "notes_on_the_results": {"notes": ["The remaining notes are on the crystal's structure and ground state.", "In r²SCAN+rVV10, a gap as narrow as this crystal's is often half the real one, or less."]}, "run_times": {"this_property": ["Our DFT code, r²SCAN+rVV10 single point with Bader charges (6 atoms, 243 k-points): 10 s on 4 vCPUs (AMD EPYC)."]}}